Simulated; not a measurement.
{"formula": "Cu3AsSe2S2", "space_group": "Fmm2", "property": "Seebeck coefficient against doping and temperature", "of": {"carriers": "holes"}, "method": {"name": "Boltzmann equation at a constant relaxation time, on HSE06's bands with spin–orbit coupling, as our own script fitted them to its levels and r²SCAN's", "program": "The DFT code and BoltzTraP2 26.3.1", "known_error": "In our tests on five undoped semimetals at 300 K, it had the wrong sign in two, and missed the measured coefficients by 8 to 79 μV/K, while it gave another, Fe₂VAl, a false gap of about 1 eV. In later tests with the DFT code on ScAs and WSi₂, whose bands overlap by over 1 eV, it had the right signs, and missed their small coefficients by up to 7 μV/K. Our only test on a doped crystal whose bands overlap by over 0.1 eV in r²SCAN was Cu₃SbSe₄, which is really a semiconductor, and there it missed measured coefficients by up to 370 μV/K."}, "notes": ["BoltzTraP2 interpolated the bands from 558 k-points that symmetry leaves distinct, and misses further points near the edges by about 3 meV.", "Each mass is that of one parabolic band with as many holes and the same conductivity or Seebeck coefficient. Those are of the holes alone, and count the undoped crystal's own among them.", "The values without an axis are for grains of all orientations side by side.", "While one sign of carrier conducts, the coefficient depends on how the relaxation time changes with energy, and not on its length. The second set of values has scattering in proportion to the density of states, which in doped crystals missed measurements by more, nearly always falling short, and sometimes had the wrong sign.", "Doping only moves the Fermi level in the static crystal's bands, which is crude at 10²¹ per cm³. Phonon drag and polarons are left out, and whether the crystal can be so doped or so heated isn't calculated.", "The remaining notes are on the crystal's structure and ground state.", "r²SCAN puts Cu's and Ag's filled d levels too high, so such a compound's gap is typically 0.6 to 1.1 eV too narrow, and can close."], "caution": "Some of these results are doubtful; see the notes after them.", "structure": {"cell": {"a": 7.592, "b": 7.703, "c": 10.787}, "sites": [["Cu", "4a", 0, 0, 0], ["Cu", "8b", 0.25, 0.25, 0.2241], ["As", "4a", 0, 0, 0.4894], ["Se", "8c", 0, 0.245, 0.8598], ["S", "8d", 0.2529, 0, 0.1151]], "relaxed_in": "r²SCAN", "starting_structure": "a calculated one from the Open Quantum Materials Database"}, "values": {"seebeck_coefficient_microvolt_per_K": null}, "ground_state": {"method": "r²SCAN", "program": "dft", "energy_above_hull_meV_per_atom": 28, "magnetic_order": "none"}, "notes_on_the_results": {"notes": ["The fit to HSE06's levels misses by more than our check allows. So the figures are only a guide, and aren't counted as this crystal's values.", "The bands are r²SCAN's, corrected by a fit to HSE06's own levels at 62 k-points. Near the edges the fit misses a point that is left out of it by about 33 meV, on average.", "The bands have a gap of 0.07 eV, against an overlap of 0.39 eV in r²SCAN with spin–orbit coupling. A narrow gap or an overlap can change much with the method, and these results with it. HSE06 was made self-consistent on a thin k-mesh, which can widen a narrow gap by about 0.05 eV.", "Within 0.3 eV of their top, the valence bands have maxima at a point near k = (0, 0.05, 0) (2 valleys, with one spin) and at Γ (one valley, 0.23 eV lower). Here k is in the reciprocal axes of the conventional cell. Near the valence band's top the fit misses one of HSE06's own levels by 36 meV, so a valley there may be only the fit's, and the holes' masses and coefficients may be well off. Near the conduction band's bottom the fit misses one of HSE06's own levels by 47 meV. Valleys with a barrier of under 15 meV between them count as one. Where the coupling parts the spins, a valley that is named for a point may lie beside it.", "If the real crystal has a gap, even HSE06 may leave it too narrow or closed, since the structure was relaxed without one, which can move the bonds that set it.", "The undoped crystal's own electrons and holes change the coefficient by 10 μV/K or more up to 10¹⁹ per cm³ at 300 K, up to 10²⁰ at 600 K and up to 10²⁰ at 900 K, and the second set's often at heavier doping and lower temperature too. Those values hang on the gap, and on giving electrons and holes the same relaxation time.", "The undoped values hang on the gap, and the coefficient above all on the assumption that electrons and holes have the same relaxation time. At 300, 600 and 900 K the two sets disagree even in its sign, so the bands alone don't settle it.", "The highest power factor is sought among the dopings of 10¹⁷ to 10²¹ per cm³ that give the coefficient the carriers' own sign, and leave the Fermi level within 0.5 eV of the gap. At 900 K it is still rising at one of those limits. At 300 and 600 K its coefficient is under 100 μV/K in size, so the carriers' own conduction of heat would leave a poor thermoelectric."]}, "run_times": {"this_property": ["r²SCAN+SOC single point with band energies, 15 runs (8 atoms, 400 k-points): from 37 s (bands at 8 k-points) to 75 s (bands at 87 k-points) on 16 vCPUs (AMD EPYC), summing to 14 min.", "Gaussian-process model of a hybrid's correction to the bands, 5 runs: 3 s each on 4 vCPUs (AMD EPYC), summing to 15 s.", "HSE06+SOC single point with band energies, 4 runs (8 atoms, 3×3×3 k-mesh, light settings): from 2.5 min to 4.1 min (both of those: bands at 12 k-points) on 16 vCPUs (AMD EPYC), summing to 13 min.", "BoltzTraP2, band interpolation and Boltzmann transport (8 atoms, 10 bands, 558 irreducible k-points): 19 s on 4 vCPUs (AMD EPYC).", "BoltzTraP2, band interpolation and search for valleys (8 atoms, 10 bands, 558 irreducible k-points): 18 s on 4 vCPUs (AMD EPYC).", "Together these used 7.3 vCPU-hours."]}}